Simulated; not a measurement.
{"formula": "NaBa4Al2B8O18Br3", "space_group": "P4_2nm", "property": "spin–orbit splittings at the band edges", "method": {"name": "r²SCAN with spin–orbit coupling", "program": "dft", "known_error": "In our tests on 11 semiconductors with no atom heavier than tellurium, r²SCAN's split-off energies were typically 5% under the measured ones (in Carrier and Wei, arXiv:cond-mat/0403409), while its gaps are usually too narrow, and its spin splittings have had only one test against measurement (Sakano et al., arXiv:1205.3005)."}, "notes": ["The bands, and so the gap, were made self-consistent with spin–orbit coupling, with no atom moved.", "The remaining notes are on the crystal's structure and ground state.", "The gap in r²SCAN is typically 20 to 30% too narrow, by our tests."], "structure": {"cell": {"a": 12.225, "c": 6.882}, "sites": [["Na", "2a", 0, 0, 0.0114], ["Ba", "8d", 0.0212, 0.2737, 0.3514], ["Al", "4c", 0.2057, 0.2057, 0.8443], ["B", "4c", 0.2724, 0.2724, 0.2161], ["B", "4c", 0.3192, 0.3192, 0.5483], ["B", "8d", 0.0308, 0.7699, 0.8137], ["O", "4c", 0.2037, 0.2037, 0.0999], ["O", "4c", 0.2513, 0.2513, 0.4234], ["O", "4c", 0.3006, 0.3006, 0.7507], ["O", "8d", 0.0599, 0.802, -0.0003], ["O", "8d", 0.0749, 0.2379, 0.7568], ["O", "8d", 0.11, 0.7494, 0.6767], ["Br", "2a", 0, 0, 0.4292], ["Br", "4b", 0, 0.5, 0.0845]], "relaxed_in": "r²SCAN", "starting_structure": "a measured one from the Crystallography Open Database"}, "values": {"r²SCAN_gap_without_the_coupling_eV": 4.34, "r²SCAN_gap_with_the_coupling_eV": 4.32, "valence_top_at": "Γ", "conduction_bottom_at": "Γ", "valence_spin_splitting_meV": 0, "valence_spin_splitting_coefficient_α_eV_Å": "under 0.05", "conduction_spin_splitting_meV": 0, "conduction_spin_splitting_coefficient_α_eV_Å": "under 0.05"}, "ground_state": {"method": "r²SCAN", "program": "dft", "energy_above_hull_meV_per_atom": 0, "magnetic_order": "none"}, "notes_on_the_results": {"notes": ["Without the coupling, neither edge is a threefold level that lies clear of the other bands, so no split-off energy is given.", "Spins at the valence edge: the band's two branches lie within 1 meV of each other. Near Γ they have no splitting that is linear in k, or one with a coefficient under 0.05 eV Å.", "Spins at the conduction edge: the band's two branches lie within 1 meV of each other. Near Γ they have no splitting that is linear in k, or one with a coefficient under 0.05 eV Å. The fit gives about 0.011, which is too small to be resolved here."]}, "run_times": {"this_property": ["r²SCAN+SOC single point with band energies (72 atoms, 8 k-points, with a search for the band edges over many further k-points): 8.5 min on 16 vCPUs (AMD EPYC)."]}}